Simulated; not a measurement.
{"formula": "Na2FePdO4", "space_group": "P2/m", "property": "Bader charges", "method": {"name": "r²SCAN+U (U = 2.5 eV on Fe), with Bader's analysis of the density", "program": "our DFT code", "known_error": "In our tests on over 100 crystals, our DFT code's and VASP's mean charges of an element differed by 0.01 e in the median, and by about 0.3 e at most, in perchlorates, where our DFT code's match a calculation with all the electrons."}, "notes": ["Sites are numbered by element in the order of the structure's list, and are given only where an element's atoms differ by 0.05 e or more.", "A Bader charge is not an oxidation state: in a salt it's usually smaller, and in an alloy it also counts how the atoms share the space.", "Our own script averages the atoms' charges, and gives any maximum of the density on a bond between two like atoms of a non-metal or metalloid to those atoms.", "Electrons between the atoms, as in an electride, count as an atom's unless the density has a maximum there.", "The remaining notes are on the crystal's structure and ground state.", "r²SCAN+U can choose the wrong magnetic order, or give one to a crystal that really has none."], "caution": "The crystal's structure or ground state is in some doubt; see the notes after the results.", "structure": {"cell": {"a": 5.283, "b": 3.141, "c": 5.536, "beta": 107.13}, "sites": [["Na", "1a", 0, 0, 0], ["Na", "1e", 0.5, 0.5, 0], ["Fe", "1f", 0, 0.5, 0.5], ["Pd", "1g", 0.5, 0, 0.5], ["O", "2m", 0.2349, 0, 0.7013], ["O", "2n", 0.2459, 0.5, 0.2883]], "relaxed_in": "r²SCAN+U (U = 2.5 eV on Fe)", "starting_structure": "a calculated one from the Alexandria database"}, "values": {"mean_charges_e": {"Na": 0.87, "Fe": 1.86, "Pd": 1.2, "O": -1.2}, "charges_of_unlike_sites_e": {"O1": -1.23, "O2": -1.17}, "mean_basin_volumes_Å3": {"Na": 7.6, "Fe": 7.9, "Pd": 12.6, "O": 13.0}}, "ground_state": {"method": "r²SCAN+U", "program": "our DFT code", "energy_above_hull_meV_per_atom": 66, "magnetic_order": "antiferromagnetic", "kind_of_order_is_decided_in_this_method": false}, "notes_on_the_results": {"notes": ["The remaining notes are on the crystal's structure and ground state.", "The magnetic order is undecided, since the lowest states are too close to rank with confidence.", "The crystal comes out as a metal with its U, which suits insulators: a U favours moments, and an order of charges or orbitals that would open a gap can be missed."]}, "run_times": {"this_property": ["Our DFT code, r²SCAN+U single point with Bader charges (16 atoms, 520 k-points, spin-polarised): 71 s on 16 vCPUs (Intel Xeon)."]}}